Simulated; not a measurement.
{"formula": "MnInCl2F", "space_group": "P4/mmm", "property": "effective masses", "method": {"name": "r²SCAN+U without spin–orbit coupling or phonons, as the bare bands' conductivity masses, averaged over each edge's carriers at 300 K", "program": "The DFT code and BoltzTraP2 26.3.1", "known_error": "We have no test on magnets, whose masses depend strongly on the functional and the U."}, "notes": ["A carrier's mass is the harmonic mean over directions.", "The distance to the next band is the least at one k-point, among the states within 0.1 eV of the edge.", "Spin–orbit coupling on its heavy atoms can change the masses markedly.", "The moments are held in their order, which a real crystal may have lost at 300 K. Another order, even of nearly the same energy, can halve or double a heavy mass.", "These masses can depend strongly on the U, and with the same U two codes differed by a quarter in one of our tests. Real carriers in such a crystal may hop as small polarons, which are left out.", "The remaining notes are on the crystal's structure and ground state.", "In our tests on five chlorides and bromides, the gap in r²SCAN with a U was up to 1.5 eV too narrow. We have tested no fluoride, whose gap may be several eV too narrow.", "r²SCAN+U can choose the wrong magnetic order, or give one to a crystal that really has none."], "values": {"electron_mass_mₑ": 0.29, "electron_masses_by_direction_mₑ": {"in the ab plane": 0.4, "along c": 0.19}, "electron_density_of_states_mass_mₑ": 0.3, "effective_density_of_conduction_states_at_300_K_per_cm3": 4.2e+18, "distance_to_the_next_conduction_band_of_its_spin_eV": 1.2, "hole_mass_mₑ": 0.5, "hole_masses_by_direction_mₑ": {"in the ab plane": 0.52, "along c": 0.46}, "hole_density_of_states_mass_mₑ": 0.49, "effective_density_of_valence_states_at_300_K_per_cm3": 8.6e+18, "distance_to_the_next_valence_band_of_its_spin_eV": 0.09}, "structure": {"cell": {"a": 5.195, "c": 4.047}, "sites": [["Mn", "1a", 0, 0, 0], ["In", "1d", 0.5, 0.5, 0.5], ["Cl", "2f", 0, 0.5, 0], ["F", "1b", 0, 0, 0.5]], "relaxed_in": "r²SCAN+U (U = 1.7 eV on Mn)", "starting_structure": "a calculated one from the Alexandria database"}, "ground_state": {"method": "r²SCAN+U", "program": "dft", "energy_above_hull_meV_per_atom": 29, "magnetic_order": "antiferromagnetic"}, "notes_on_the_results": {"notes": ["The magnetic cell is twice as large as the crystal's primitive cell. That folds the bands, so the next band can be the same one, brought from another wavevector."]}, "run_times": {"this_property": ["r²SCAN+U single point with band energies, 6 runs (10 atoms, 192 k-points, spin-polarised): from 9 s (bands at 36 k-points) to 36 s (bands at 320 k-points) on 16 vCPUs (Intel Xeon), summing to 1.8 min.", "BoltzTraP2, band interpolation and Boltzmann transport (10 atoms, 6 bands, 189 irreducible k-points): 10 s on 4 vCPUs (AMD EPYC).", "Together these used 30 vCPU-minutes."]}}